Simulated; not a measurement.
{"formula": "BaAg6Se4", "space_group": "I4/mmm", "property": "orbital make-up of the electronic states", "method": {"name": "r²SCAN, with Löwdin's projections of the states", "program": "our DFT code", "known_error": "In our tests on 61 crystals, our DFT code and VASP agreed within 0.05 eV on a centre and 1 point on a share nine times in ten, but another choice of orbitals often changes a share by 10 to 60% of itself, and typically moves a centre by 0.1 eV, or by 0.3 for an early metal's d and 0.7 for a metal's p."}, "notes": ["Our DFT code projects the states on free atoms' orbitals, made orthogonal by Löwdin's method, and our own script averages over energy, so counts and shares are approximate.", "A shell's centre is the mean energy of the middle 80% of its filled states, over all its element's atoms, and its marks are the means around their 10% and 90% points. Its count includes its share of the bonds, so a formally empty shell has one too.", "Energies are from the Fermi level, and states are counted down to −12 eV, or −17 for Ba 5p and Se 4p. A shell may have gaps between its marks, so its centre is a mean and needn't be a level. Weight in a distant band can pull a mark far out, and the centre too.", "Densities of states are of both spins, and are converged to about 5%, except beside narrow peaks and in dips. Those at the Fermi level are averaged over about 0.1 eV, so beside a steep edge they take in its tail.", "The rest of the states lies in shells that aren't named, such as most elements' outer s, or in no orbital, as between the atoms. Most metals' empty p shells aren't projected on, so their neighbours' counts and shares take in part of that weight.", "The empty d shell of Ba is projected on for the shares, and not for the counts.", "The d shell of Ba is wide enough to take in part of the neighbours' states, so its weight at the Fermi level can be too high.", "These states are calculated without spin–orbit coupling, which would split Ba 5p and Se 4p.", "The remaining notes are on the crystal's structure and ground state.", "r²SCAN puts Cu's and Ag's filled d levels too high, so such a compound's gap is typically 0.6 to 1.1 eV too narrow, and can close."], "caution": "Some of these results are doubtful; see the notes after them.", "structure": {"cell": {"a": 4.25, "c": 28.336}, "sites": [["Ag", "4d", 0, 0.5, 0.25], ["Ag", "8g", 0, 0.5, 0.124], ["Ba", "2a", 0, 0, 0], ["Se", "4e", 0, 0, 0.1874], ["Se", "4e", 0, 0, 0.4385]], "relaxed_in": "r²SCAN", "starting_structure": "a calculated one from the Alexandria database"}, "values": {"filled_shells": {"Ag 4d": {"electrons_per_atom": 9.9, "centre_eV": -4.02, "lower_mark_eV": -5.2, "upper_mark_eV": -2.5}, "Ba 5p": {"electrons_per_atom": 6.0, "centre_eV": -14.02, "lower_mark_eV": -14.5, "upper_mark_eV": -13.2}, "Se 4p": {"electrons_per_atom": 5.0, "centre_eV": -3.11, "lower_mark_eV": -5.5, "upper_mark_eV": -0.8}}, "states_at_the_fermi_level_per_eV_per_atom": 0.01, "mean_states_per_eV_per_atom_in_ranges_from_the_fermi_level": {"−1.5 to 0 eV": 0.48, "−0.3 to 0 eV": 0.16, "0 to 0.3 eV": 0.003, "0 to 1.5 eV": 0.082}, "shares_at_the_fermi_level_percent": {"Se 4p": 71, "Ag 4d": 25, "Ba 5d": 1, "the rest": 3}, "states_at_the_fermi_level_per_eV_per_atom_of_its_element": {"Ag 4d": 0.005, "Ba 5d": 0.001, "Se 4p": 0.02}}, "ground_state": {"method": "r²SCAN", "program": "our DFT code", "energy_above_hull_meV_per_atom": 42, "magnetic_order": "none"}, "notes_on_the_results": {"notes": ["Averaged over about 0.1 eV, the curve that gives the ranges' means has 0.057 at its own Fermi level, so the figures at the Fermi level depend much on how the states are smeared and sampled.", "Within 1.5 eV of the Fermi level the density of states, per eV and atom and averaged over about 0.1 eV, is highest (0.82) at the lower end of that range. Within 1.5 eV of the Fermi level it is lowest (0.004) at +0.20 eV."]}, "run_times": {"this_property": ["Our DFT code, r²SCAN single point with density of states, 2 runs (11 atoms, 9×9×9 k-mesh, 16×16×16 k-mesh for the density of states): 40 to 49 s each on 16 vCPUs (AMD EPYC).", "Of these, the runs added for the analysis of the shells (methods run: r²SCAN) used 13 vCPU-minutes.", "Of these, the runs added for the analysis of the Fermi level (methods run: r²SCAN) used 11 vCPU-minutes.", "A calculation may also rest on runs that weren't added for it."]}}